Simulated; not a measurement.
{"formula": "NaCaCeCl6", "space_group": "P-31c", "property": "magnetic ground state among collinear orders", "method": {"name": "r²SCAN+U (U = 1 eV on Ce)", "program": "dft", "known_error": "On oxides and halides of Ce and uranium we have tested it on only two measured magnets, which are too few to give its error."}, "notes": ["The moments are spins alone, and a site's is that within a sphere whose radius is about 0.4 of its atom's shortest bond.", "This is the lowest state found from seven collinear starts.", "The electrons with a U may settle in several states, and this is the lowest that a search found in this cell. The moment on Ce is the spin alone, without the orbital moment, which opposes the spin and is usually larger.", "In our tests on UO₂, CeO₂ and CeF₃, the gap in r²SCAN+U was about 1 to 3 eV too narrow (against the measured gaps in Chen and Kaltsoyannis, J. Phys. Chem. C 126, 11426, 2022; Lukens et al., Chemical Science, 2023; and Itoh et al., Journal of Luminescence, 2009)."], "caution": "Some of these results are doubtful; see the notes after them.", "values": {"magnetic_order": "ferromagnetic", "kind_of_order_is_decided_in_this_method": false, "net_moment_μB_per_formula_unit": 1.0, "magnetisation_T": 0.044, "site_moments_μB": {"Ce": 0.99}}, "structure": {"cell": {"a": 7.085, "c": 12.114}, "sites": [["Na", "2b", 0, 0, 0], ["Ca", "2c", "1/3", "2/3", 0.25], ["Ce", "2d", "2/3", "1/3", 0.25], ["Cl", "12i", 0.0039, 0.3469, 0.1273]], "relaxed_in": "r²SCAN+U (U = 1 eV on Ce)", "starting_structure": "a calculated one from the Alexandria database"}, "ground_state": {"method": "r²SCAN+U", "program": "dft", "energy_above_hull_meV_per_atom": 38}, "notes_on_the_results": {"notes": ["The magnetic order is undecided, since the lowest states are too close to rank with confidence. One of them has opposed spins and no net moment, and the values are for another. The spins lie 7.1 Å or more apart and hardly couple, so they would be paramagnetic at all but the lowest temperatures."]}}